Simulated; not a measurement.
{"defect": "interstitial O", "place": "0.3 Å into the amorphous Al₂O₃ from interface 1, amorphous In₃GaZn₂O₈ under amorphous Al₂O₃", "stack": "amorphous Al₂O₃ on amorphous In₃GaZn₂O₈", "series": ["interstitial O in a stack of amorphous Al₂O₃ on amorphous In₃GaZn₂O₈, by its depth at interface 1, amorphous In₃GaZn₂O₈ under amorphous Al₂O₃", "an interstitial at one place by the interface (at atom O134) in a stack of amorphous Al₂O₃ on amorphous In₃GaZn₂O₈, by its element"], "model": "The clean cell has 270 atoms and is 11.0 × 11.0 Å in the plane. It repeats 15 Å of amorphous In₃GaZn₂O₈ and 12 Å of amorphous Al₂O₃, with no vacuum. The periodic stack has 15 Å of amorphous In₃GaZn₂O₈ and 12 Å of amorphous Al₂O₃, with two abrupt interfaces and no hydrogen. Both glasses were melted and quenched together, with walls to keep their cations from mixing, on the learned potential NEP89, and then annealed on the learned potential PET-MAD, while a restraint kept the layers from polarising along the normal. This one was chosen from 8 that r²SCAN relaxed, by their energies, gaps, built-in fields and odd coordinations. It was quenched as InGaZnO₄, and In then replaced half of the Ga, evenly in depth and on the sites with more neighbours. r²SCAN aged it by keeping whichever of 882 local disturbances lowered it, and relaxed its atoms and its period at a fixed area. The glass rearranged on that replacement, with atoms moving by up to 2.1 Å, so a site may have other neighbours than in the InGaZnO₄ stack. It is one model of many possible local structures.", "method": "Plane-wave PAW DFT in our DFT code, with waves that fade out about a cutoff of 510 eV and end at 561, the one k-point (¼, ¼, ¼) and 0.01 eV of Gaussian smearing. The meta-GGA r²SCAN and the screened hybrid HSE06 each relaxed all the atoms, at a fixed lattice. The learned potential PET-MAD, which knows no charge, relaxed 122 starts near this site and proposed 32 forms. Rough neutral single points, and then the relaxed states' orbitals, suggested which charges could be stable with the Fermi level between about -0.1 and 3.9 eV on HSE06's scale below. No charge past ±4 was tried, nor past ±2 in a cell that differs from the clean one only by an O atom or an added H. r²SCAN relaxed the likeliest forms, and some that were built by rule, with the charge +1, 0, −1 or −2. In each charge that it held, it also relaxed any new form among the lowest two that another learned potential found from those forms and 32 or more distortions. That search had two rounds, whose starts and forms are counted together, repeats included. The second had more and other distortions, and handed up to twice as many forms to r²SCAN. HSE06 relaxed the lowest of them and further starts, with the charge +1, 0, −1 or −2. Each charge's lowest state was then solved again, in every functional, with a free spin and a search for lower electronic states. A charge counts only if it stays at the defect. Its periodic images are removed by this study's own solution of Komsa and Pasquarello's model, with a Gaussian charge and a fitted dipole between layers of calculated permittivity, lined up at the far atoms. As a check, HSE06 relaxed each state again in a cell of twice the area, without that search. A layer's band edges are calculated apart, in the same functional on a k-mesh, and lined up by the potential at its inner atoms. They are the bulk material's, and lack a thin layer's confinement, though a monolayer's are those of the lone sheet. A crystal's have r²SCAN's shift from spin–orbit coupling, which nothing else has, and a glass's lie in the tails of its bands. No energy has vibrations or temperature.", "known_errors": "Against 10 measured levels of dangling bonds at Si and SiC under SiO₂, HSE06 was 0.58 eV off on average (28% of the gap). That failed our check, as it did no better between like cases than predicting no change. On Si its +1/0 levels were on average 0.31 eV too low (28%), and its 0/−1 levels 0.13 eV too high (12%). On SiC those of a C adatom over a second-layer C, which may not be the measured centre, were 2.01 eV too high (62%). Against 46 measured levels of main-group defects in bulk crystals, placed in the middle of such stacks' channels, HSE06 gave a value for 43, and was 0.13 eV off on average (7% of the gap). That missed our marks, but beat predicting no change between like cases. Against 24 measured levels of transition metals placed likewise, HSE06 was 0.18 eV off on average (13% of the gap). That passed our check. Against 9 measured levels in insulators, which are less surely assigned, HSE06 gave a value for 7, and was 0.54 eV off on average (8% of the insulator's calculated gap), mostly too low. That missed our marks, but beat predicting no change between like cases. Against 36 measured valence offsets at insulators, HSE06 was 0.73 eV off on average (36% of their size), mostly too low. That missed our marks, but beat predicting no change between like cases. HSE06's isotropic hyperfine couplings were a median of 22% from 9 measured ones. That missed our marks, but beat predicting no change between like cases. A 4×4 k-mesh moved r²SCAN's formation energies of seven defects by up to 0.03 eV (about 1%) in a stack on Si that is 12 Å wide, and a Si vacancy's by 0.18 eV (about 5%) in one of 11 Å. The search for forms had one round unless the method says two, and it can miss a lower one, above all in a glass. After one round, a harder search put some charge over 0.1 eV lower in r²SCAN in 18 of 70 random defects, by 0.55 eV on average (19% of those formation energies) and up to 1.3. After two, a third round did so in 8 of 50 others, by 0.47 eV on average (23% of those formation energies) and up to 1.0. A state with fewer than two unpaired electrons had our DFT code's light search for lower electronic states, and its standard one lowered none of 180 such states. In 139 defects, VASP's r²SCAN levels on the same structures differed by 0.02 eV on average (0.8% of the first layer's HSE06 gap).", "notes": ["In HSE06's charge −1 the added atom has displaced one of the stack's own, which leaves O134 as the interstitial. ", "In HSE06's charge 0 the added atom has pushed one of the stack's own over 2 Å away. The place given is the added atom's, and the trap may lie several Å from it.", "The defect may have further levels in its own layer's wider gap, since a charge whose orbital lies in the bands of amorphous In₃GaZn₂O₈ can't be kept on it here.", "In charge −1 it lies 1.7 Å into the amorphous In₃GaZn₂O₈ from interface 1, amorphous In₃GaZn₂O₈ under amorphous Al₂O₃.", "In HSE06 the valence band of amorphous Al₂O₃ reaches into the gap of amorphous In₃GaZn₂O₈, to 0.16 eV, so a level or a Fermi level under that lies in that band.", "At a level outside the gap of amorphous In₃GaZn₂O₈, one of the two charges would in time give its carrier to those bands. It stays at the defect here, since this thin cell's gap is wider or its own atoms hold it."], "conventions": "Edges, levels and orbitals count from each functional's own valence edge of amorphous In₃GaZn₂O₈, where that layer comes nearest to the defect. A formation energy has the Fermi level there, and exchanges atoms with O₂ molecules. Atoms keep their numbers in the clean stack. The near atoms' places count from the defect's centre, with z across the layers. Each is at its periodic image nearest that, so a bond may cross the cell's edge. An IAO charge is an atom's charge in our DFT code's intrinsic atomic orbitals. A distortion includes any shift of whole layers against each other, which so small a cell can exaggerate.", "band_edges_eV": {"HSE06": {"amorphous In₃GaZn₂O₈": {"valence": 0.0, "conduction": 2.26}, "amorphous Al₂O₃": {"valence": 0.16, "conduction": 5.6}}, "HISS": {"amorphous In₃GaZn₂O₈": {"valence": 0.0, "conduction": 3.19}, "amorphous Al₂O₃": {"valence": 0.07, "conduction": 6.58}}, "TASK": {"amorphous In₃GaZn₂O₈": {"valence": 0.0, "conduction": 2.07}, "amorphous Al₂O₃": {"valence": 0.04, "conduction": 6.16}}, "r²SCAN": {"amorphous In₃GaZn₂O₈": {"valence": 0.0, "conduction": 1.18}, "amorphous Al₂O₃": {"valence": 0.15, "conduction": 4.52}}}, "lowest held charges as the Fermi level rises through the gap of amorphous In₃GaZn₂O₈": {"HSE06": ["0", "−2"], "HISS": ["0", "−2"], "TASK": ["0", "−2"], "r²SCAN": ["0", "−2"]}, "charge_transition_levels": [{"charges": "0/−1", "eV": {"HSE06": 2.36, "HISS": 3.06, "TASK": 0.78, "r²SCAN": 1.18}, "against amorphous In₃GaZn₂O₈": {"over the conduction edge": ["HSE06"], "in the gap": ["HISS", "TASK", "r²SCAN"]}, "in_HSE06": {"both_charges_can_be_the_lowest": false, "note": "The two charges differ in their bonds, so the distortion and any relaxation energy include that rebonding, which may have a barrier.", "from the edges of amorphous In₃GaZn₂O₈, eV": {"over_valence": 2.36, "under_conduction": -0.09}, "from the edges of amorphous Al₂O₃, eV": {"over_valence": 2.2, "under_conduction": 3.24}, "eV in a cell of twice the area": 2.3}}, {"charges": "0/−2", "eV": {"HSE06": 1.95, "HISS": 2.61, "TASK": 0.59, "r²SCAN": 0.95}, "against amorphous In₃GaZn₂O₈": {"in the gap": ["HSE06", "HISS", "TASK", "r²SCAN"]}, "in_HSE06": {"both_charges_can_be_the_lowest": true, "mass_weighted_distortion_angstrom_root_u": 17.7, "note": "The two charges differ in their bonds, so the distortion and any relaxation energy include that rebonding, which may have a barrier.", "from the edges of amorphous In₃GaZn₂O₈, eV": {"over_valence": 1.95, "under_conduction": 0.31}, "from the edges of amorphous Al₂O₃, eV": {"over_valence": 1.79, "under_conduction": 3.64}, "eV in a cell of twice the area": 2.0}}, {"charges": "−1/−2", "eV": {"HSE06": 1.55, "HISS": 2.16, "TASK": 0.4, "r²SCAN": 0.72}, "against amorphous In₃GaZn₂O₈": {"in the gap": ["HSE06", "HISS", "TASK", "r²SCAN"]}, "in_HSE06": {"both_charges_can_be_the_lowest": false, "mass_weighted_distortion_angstrom_root_u": 17.0, "note": "The two charges differ in their bonds, so the distortion and any relaxation energy include that rebonding, which may have a barrier.", "from the edges of amorphous In₃GaZn₂O₈, eV": {"over_valence": 1.55, "under_conduction": 0.71}, "from the edges of amorphous Al₂O₃, eV": {"over_valence": 1.39, "under_conduction": 4.04}, "eV in a cell of twice the area": 1.69}}], "U = E(q+1) + E(q−1) − 2E(q), in eV, by q": {"−1": {"HSE06": -0.8, "HISS": -0.9, "TASK": -0.37}}, "charge_states": [{"charge": "0", "formation_energy_eV": {"HSE06": 1.12, "HISS": 0.99, "r²SCAN": 0.95}, "in_HSE06": {"net_spin_moment_mu_B": 0, "atoms": [{"atom": "O271", "bonds_angstrom": {"Al182": 1.782, "Al149": 1.787, "Al179": 1.956}, "bond_angles_degrees": [95.4, 121.0, 136.0], "iao_charge": -0.9}, {"atom": "Zn47", "bonds_angstrom": {"O246": 1.814, "O216": 1.889, "O226": 1.989}, "bond_angles_degrees": [98.6, 119.0, 142.3], "iao_charge": 1.52, "iao_charge_in_the_clean_stack": 1.53}, {"atom": "O240", "bonds_angstrom": {"Al164": 1.787, "Al153": 1.835, "Al172": 1.975}, "bond_angles_degrees": [106.0, 122.4, 122.8], "iao_charge": -0.92, "iao_charge_in_the_clean_stack": -0.94}, {"atom": "O82", "bonds_angstrom": {"O134": 1.425, "Al172": 1.872, "Al171": 1.959, "Al176": 2.088}, "bond_angles_degrees": [98.5, 99.6, 104.0, 106.7, 122.0, 122.3], "iao_charge": -0.42, "iao_charge_in_the_clean_stack": -0.87}, {"atom": "Al153", "bonds_angstrom": {"O202": 1.783, "O226": 1.833, "O240": 1.835, "O254": 1.847, "O134": 1.873}, "iao_charge": 1.29, "iao_charge_in_the_clean_stack": 1.29}, {"atom": "O134", "bonds_angstrom": {"O82": 1.425, "Al153": 1.873, "Al149": 2.102}, "bond_angles_degrees": [99.2, 113.4, 122.4], "iao_charge": -0.43, "iao_charge_in_the_clean_stack": -0.89}, {"atom": "Al179", "bonds_angstrom": {"O112": 1.768, "O106": 1.828, "O62": 1.864, "O216": 1.884, "O271": 1.956}, "iao_charge": 1.26, "iao_charge_in_the_clean_stack": 1.27}, {"atom": "Al182", "bonds_angstrom": {"O271": 1.782, "O210": 1.785, "O113": 1.8, "O62": 1.818}, "bond_angles_degrees": [86.7, 98.1, 98.3, 113.8, 118.5, 132.9], "iao_charge": 1.36, "iao_charge_in_the_clean_stack": 1.36}], "new_bonds_angstrom": {"O82–O134": 1.42, "O134–Al153": 1.87, "Al149–O271": 1.79, "Al179–O271": 1.96, "Al182–O271": 1.78}, "broken_bonds_angstrom": {"Zn47–O240": 2.66, "O82–Al153": 2.53, "O134–Al179": 4.58, "O134–Al182": 2.86}, "largest_move_of_a_host_atom_angstrom": {"within 5 Å": 2.56, "beyond": 0.27}, "included_correction_for_periodic_images_eV": -0.01, "near_atoms_angstrom": {"O271": [0.0, 0.0, 0.0], "Al182": [-0.41, 1.4, 1.03], "Al149": [1.65, -0.21, -0.65], "Al179": [-1.82, -0.28, -0.66], "O62": [-2.12, 1.2, 0.43], "O134": [2.28, 0.47, 1.24], "O210": [-0.58, 0.53, 2.58], "O106": [-1.7, -2.09, -0.44], "O112": [-1.45, 0.04, -2.36], "Al171": [0.17, -1.13, 2.59], "O130": [1.52, -0.6, -2.39], "O105": [2.46, 1.3, -1.06], "O204": [2.48, -1.69, -0.11], "O113": [0.77, 2.75, 0.93], "O82": [1.97, -0.42, 2.3], "O229": [0.87, -2.56, 1.8], "In31": [-0.14, -1.52, -3.02], "Al172": [2.8, -1.96, 1.61], "O216": [-3.67, -0.59, -0.71], "Al153": [4.08, 0.8, 1.64], "O254": [3.62, 2.53, 1.19], "O240": [4.51, -0.98, 1.48], "O246": [4.44, -0.41, -2.07], "Al176": [2.72, -0.15, 4.23], "O202": [4.02, 0.83, 3.42], "Zn47": [-5.44, 0.08, -0.73], "O226": [-5.32, 1.26, 0.87], "Al164": [-4.94, -1.65, 2.07]}}, "change of HSE06's formation energy in a cell of twice the area, eV": 0.02, "higher_forms_without_the_electronic_search": {"r²SCAN": [{"eV_higher": 0.25, "net_spin_moment_mu_B": 0, "new_bonds_angstrom": {"O115–Al182": 2.04, "O134–O271": 1.48, "Al171–O271": 2.05, "Al179–O271": 1.96}, "broken_bonds_angstrom": {"O134–Al179": 2.65}}, {"eV_higher": 0.29, "net_spin_moment_mu_B": 0, "new_bonds_angstrom": {"O82–O134": 1.44, "O134–Al153": 1.87, "O134–Al172": 1.87, "Al149–O271": 1.78, "Al170–O222": 2.18, "Al179–O271": 2.0, "Al182–O271": 1.79}, "broken_bonds_angstrom": {"O82–Al153": 2.71, "O82–Al172": 2.66, "O97–Al187": 2.56, "O134–Al149": 2.34, "O134–Al179": 4.79, "O134–Al182": 3.3, "Al165–O222": 2.83}}, {"eV_higher": 0.37, "net_spin_moment_mu_B": 0, "new_bonds_angstrom": {"In40–O134": 2.11, "O105–Al153": 1.94, "O130–O134": 1.51, "Al149–O271": 1.77, "Al170–O222": 2.21, "Al179–O271": 2.08, "Al182–O271": 1.8}, "broken_bonds_angstrom": {"In40–O105": 3.25, "O97–Al187": 2.51, "O134–Al179": 3.81, "O134–Al182": 3.85, "Al165–O222": 2.77}}, {"net_spin_moment_mu_B": 0, "new_bonds_angstrom": {"In25–O271": 2.19, "O106–O271": 1.5, "O134–Al171": 2.04, "Al179–O271": 1.8}, "broken_bonds_angstrom": {"O106–Al179": 2.53, "O134–Al179": 2.68}}, {"eV_higher": 0.53, "net_spin_moment_mu_B": 0, "new_bonds_angstrom": {"O115–Al182": 2.09, "O134–O271": 1.5, "Al149–O271": 1.83, "Al171–O271": 1.9}}, {"eV_higher": 0.61, "net_spin_moment_mu_B": 0, "new_bonds_angstrom": {"O134–Al171": 2.02, "Al171–O271": 1.93, "O205–O271": 1.49}, "broken_bonds_angstrom": {"O134–Al179": 2.51, "Al171–O205": 2.73}}]}}, {"charge": "−1", "formation_energy_eV": {"HSE06": 3.48, "HISS": 4.05, "r²SCAN": 2.13}, "in_HSE06": {"net_spin_moment_mu_B": 1, "atoms": [{"atom": "O271", "bonds_angstrom": {"Al182": 1.783, "Al149": 1.799, "Al179": 2.067}, "bond_angles_degrees": [93.2, 124.7, 130.8], "iao_charge": -0.9}, {"atom": "O134", "bonds_angstrom": {"Al149": 2.021, "Zn59": 2.048, "In40": 2.127}, "bond_angles_degrees": [95.2, 116.4, 128.3], "iao_charge": -0.72, "iao_charge_in_the_clean_stack": -0.89}, {"atom": "O130", "bonds_angstrom": {"Al149": 1.794, "In31": 2.054, "In40": 2.278}, "bond_angles_degrees": [96.9, 115.7, 136.2], "iao_charge": -0.72, "iao_charge_in_the_clean_stack": -0.88}, {"atom": "In38", "bonds_angstrom": {"O266": 2.064, "O104": 2.126, "O110": 2.143, "O241": 2.212, "O138": 2.411}, "iao_charge": 1.18, "iao_charge_in_the_clean_stack": 1.16}, {"atom": "O132", "bonds_angstrom": {"Zn41": 2.026, "In24": 2.131, "In10": 2.131}, "bond_angles_degrees": [92.9, 97.2, 101.0], "iao_charge": -0.96, "iao_charge_in_the_clean_stack": -0.91}, {"atom": "In40", "bonds_angstrom": {"O78": 2.114, "O134": 2.127, "O103": 2.129, "O90": 2.179, "O246": 2.179, "O130": 2.278}, "iao_charge": 1.24, "iao_charge_in_the_clean_stack": 1.28}, {"atom": "O105", "bonds_angstrom": {"Al169": 1.753, "Al149": 1.763, "Al153": 1.887}, "bond_angles_degrees": [96.6, 115.9, 131.2], "iao_charge": -0.91, "iao_charge_in_the_clean_stack": -0.91}, {"atom": "Zn59", "bonds_angstrom": {"O112": 1.906, "O84": 1.932, "O241": 2.046, "O134": 2.048}, "bond_angles_degrees": [89.6, 100.9, 101.2, 112.1, 120.4, 127.9], "iao_charge": 1.52, "iao_charge_in_the_clean_stack": 1.52}], "new_bonds_angstrom": {"In38–O138": 2.41, "In40–O134": 2.13, "Zn59–O134": 2.05, "O105–Al153": 1.89, "Al149–O271": 1.8, "Al179–O271": 2.07, "Al182–O271": 1.78}, "broken_bonds_angstrom": {"In38–O132": 2.74, "In40–O105": 3.3, "Zn59–O266": 3.16, "O97–Al187": 2.5, "O134–Al179": 3.84, "O134–Al182": 3.57, "Al165–O222": 2.69}, "largest_move_of_a_host_atom_angstrom": {"within 5 Å": 2.87}, "hirshfeld_spins": {"O134": 0.57, "O130": 0.36}, "hyperfine_couplings_MHz": [{"atom": "O134", "isotope": "O-17", "isotropic": -49.8, "principal_values": [-248.9, 49.1, 50.3]}, {"atom": "O130", "isotope": "O-17", "isotropic": -54.1, "principal_values": [-187.0, 11.8, 12.9]}, {"atom": "Al149", "isotope": "Al-27", "isotropic": -30.5, "principal_values": [-31.7, -30.3, -29.5]}, {"atom": "O119", "isotope": "O-17", "isotropic": -7.4, "principal_values": [-15.2, -3.6, -3.5]}], "included_correction_for_periodic_images_eV": 0.03, "near_atoms_angstrom": {"O271": [0.05, 0.0, 0.08], "Al149": [1.65, -0.18, -0.72], "Al182": [-0.44, 1.4, 1.07], "Al179": [-1.87, -0.31, -0.64], "O62": [-2.13, 1.16], "O112": [-1.38, -0.06, -2.32], "O106": [-1.73, -2.11, -0.43], "O210": [-0.56, 0.59, 2.64], "O134": [1.32, 1.33, -2.03], "Al171": [0.33, -1.0, 2.57], "O204": [2.4, -1.71, -0.12], "O105": [2.85, 0.87, 0.01], "O130": [1.59, -0.75, -2.43], "O113": [0.78, 2.7, 1.03], "O82": [2.1, -0.31, 2.27], "Zn59": [-0.62, 1.67, -2.56], "O229": [0.9, -2.52, 1.85], "In31": [-0.16, -1.67, -3.0], "Al169": [2.38, 2.54, 0.23], "O84": [-0.68, 3.17, -1.33], "Al153": [3.83, 0.71, 1.61], "In40": [2.97, 0.84, -3.29], "O246": [4.38, -0.3, -2.09], "O241": [-0.77, 2.63, -4.36], "O266": [-3.49, 2.02, -3.85], "O90": [2.16, 2.37, -4.62], "O138": [-3.15, 4.1, -2.34], "O78": [3.38, -0.77, -4.59], "O103": [4.77, 1.8, -3.89], "In38": [-2.67, 3.73, -4.67], "Zn41": [3.94, 3.0, -5.22], "O104": [-3.38, -5.27, -4.69], "O110": [-2.17, 4.23, -6.69], "O132": [-5.18, 3.56, -5.74], "In10": [-5.48, -5.43, -5.07], "In24": [5.47, 3.78, -7.83]}}, "change of HSE06's formation energy in a cell of twice the area, eV": -0.03, "higher_forms_without_the_electronic_search": {"HSE06": [{"eV_higher": 0.16, "net_spin_moment_mu_B": 1, "new_bonds_angstrom": {"In38–O138": 2.34, "In40–O134": 2.22, "Zn59–O134": 2.06, "O105–Al153": 1.82, "O134–Al169": 1.84, "Al149–O271": 1.83, "Al171–O271": 2.15, "Al182–O271": 1.79}, "broken_bonds_angstrom": {"In38–O132": 2.86, "In40–O105": 3.25, "Zn59–O266": 3.45, "O134–Al179": 3.98, "O134–Al182": 3.31}}], "r²SCAN": [{"eV_higher": 0.16, "net_spin_moment_mu_B": 1, "new_bonds_angstrom": {"In38–O138": 2.3, "In40–O134": 2.2, "Zn59–O134": 2.07, "O105–Al153": 1.81, "O134–Al169": 1.86, "Al149–O271": 1.82, "Al170–O222": 2.23, "Al179–O271": 2.08, "Al182–O271": 1.8}, "broken_bonds_angstrom": {"In38–O132": 2.88, "In40–O105": 3.27, "Zn59–O266": 3.4, "O97–Al187": 2.5, "O134–Al179": 3.89, "O134–Al182": 3.37, "Al165–O222": 2.76}}, {"eV_higher": 0.2, "net_spin_moment_mu_B": 1, "new_bonds_angstrom": {"In38–O138": 2.44, "O105–Al153": 1.93, "O115–Al182": 2.14, "O134–Al169": 1.98, "Al149–O271": 1.94, "Al171–O271": 2.0, "Al179–O271": 2.02}, "broken_bonds_angstrom": {"In40–O105": 2.97, "O97–Al187": 2.48, "O134–Al179": 2.96, "Al165–O222": 2.62}}, {"eV_higher": 0.43, "net_spin_moment_mu_B": 1, "new_bonds_angstrom": {"Ga8–O130": 2.17, "In38–O138": 2.31, "In40–O134": 2.18, "Zn59–O134": 2.02, "O105–Al153": 1.82, "O134–Al169": 2.01, "Al149–O271": 1.83, "Al171–O271": 2.09, "Al179–O271": 2.22, "Al182–O271": 1.88}, "broken_bonds_angstrom": {"In38–O132": 2.87, "In40–O105": 3.06, "Zn59–O266": 3.41, "O134–Al179": 3.89, "O134–Al182": 3.43}}]}}, {"charge": "−2", "formation_energy_eV": {"HSE06": 5.03, "HISS": 6.22, "r²SCAN": 2.86}, "in_HSE06": {"net_spin_moment_mu_B": 0, "atoms": [{"atom": "O271", "bonds_angstrom": {"Al171": 1.933, "Al149": 2.042, "Al179": 2.049, "In25": 2.215}, "bond_angles_degrees": [98.8, 99.1, 101.5, 112.2, 114.5, 129.3], "iao_charge": -0.84}, {"atom": "In25", "bonds_angstrom": {"O106": 2.107, "O117": 2.187, "O122": 2.194, "O271": 2.215, "O225": 2.253}, "iao_charge": 1.31, "iao_charge_in_the_clean_stack": 1.31}, {"atom": "O229", "bonds_angstrom": {"Al171": 1.835, "Al172": 1.962, "Al188": 1.983}, "bond_angles_degrees": [93.2, 94.4, 97.7], "iao_charge": -0.88, "iao_charge_in_the_clean_stack": -0.86}, {"atom": "In40", "bonds_angstrom": {"O130": 2.077, "O246": 2.115, "O78": 2.117, "O103": 2.205, "O90": 2.249}, "iao_charge": 1.26, "iao_charge_in_the_clean_stack": 1.28}, {"atom": "O105", "bonds_angstrom": {"Al149": 1.857, "Al169": 1.905, "Al153": 1.923}, "bond_angles_degrees": [90.1, 94.1, 112.7], "iao_charge": -0.94, "iao_charge_in_the_clean_stack": -0.91}, {"atom": "O97", "bonds_angstrom": {"Al165": 1.799, "Al170": 1.811, "In9": 2.165}, "bond_angles_degrees": [106.1, 114.6, 133.0], "iao_charge": -0.89, "iao_charge_in_the_clean_stack": -0.86}, {"atom": "Al187", "bonds_angstrom": {"O99": 1.752, "O92": 1.769, "O251": 1.808, "O249": 1.891}, "bond_angles_degrees": [90.6, 95.6, 106.6, 114.8, 115.7, 124.3], "iao_charge": 1.33, "iao_charge_in_the_clean_stack": 1.33}, {"atom": "O134", "bonds_angstrom": {"Al182": 1.749, "Al149": 1.771, "Al169": 1.828}, "bond_angles_degrees": [99.9, 100.3, 129.0], "iao_charge": -0.92, "iao_charge_in_the_clean_stack": -0.89}], "new_bonds_angstrom": {"In25–O271": 2.22, "In38–O138": 2.46, "O105–Al153": 1.92, "O134–Al169": 1.83, "Al149–O271": 2.04, "Al171–O271": 1.93, "Al179–O271": 2.05, "Al188–O229": 1.98}, "broken_bonds_angstrom": {"In25–O229": 2.56, "In40–O105": 2.88, "O97–Al187": 2.55, "O134–Al179": 3.09, "Al165–O222": 2.62}, "largest_move_of_a_host_atom_angstrom": {"within 5 Å": 1.44, "beyond": 0.37}, "included_correction_for_periodic_images_eV": 0.29, "near_atoms_angstrom": {"O271": [-0.16, -1.03, 0.47], "O134": [0.68, 1.22, -0.13], "Al149": [1.55, -0.3, -0.38], "Al179": [-1.88, -0.47, -0.47], "Al182": [-0.43, 1.66, 1.15], "O62": [-2.06, 1.1, 0.51], "O112": [-1.4, 0.02, -2.12], "Al171": [0.29, -0.97, 2.35], "O130": [1.51, -0.4, -2.19], "O210": [-0.53, 0.66, 2.63], "O82": [2.1, -0.24, 2.08], "O204": [2.37, -1.87, 0.0], "O106": [-1.92, -2.3, -0.79], "Al169": [2.08, 2.33, 0.26], "O105": [3.06, 0.76, -0.19], "In31": [-0.13, -1.45, -2.89], "In25": [-0.33, -3.23, 0.23], "O113": [0.74, 3.01, 1.4], "O229": [1.08, -2.63, 2.28], "O117": [0.6, -3.14, -1.75], "Al172": [2.84, -1.93, 1.75], "Al153": [3.8, 0.7, 1.58], "In40": [3.09, 0.63, -3.07], "O122": [-1.67, -4.01, 1.79], "O246": [4.6, -0.51, -2.14], "Al188": [1.39, -2.69, 4.24], "O90": [2.17, 2.33, -4.22], "O225": [0.01, -5.44, -0.07], "O78": [3.43, -0.89, -4.5], "O103": [4.82, 1.72, -3.87], "Al165": [-0.69, -0.56, 7.98], "O251": [-1.32, -2.31, 7.79], "O97": [-0.12, -0.97, 9.64], "Al187": [-1.1, -3.29, 9.3], "Al170": [1.62, -0.56, 9.96], "O249": [-2.42, -4.52, 8.71], "O99": [0.33, -4.23, 9.66], "O92": [-2.0, -2.73, 10.71], "In9": [-1.1, -1.0, 11.57]}}, "change of HSE06's formation energy in a cell of twice the area, eV": 0.1, "higher_forms_without_the_electronic_search": {"r²SCAN": [{"eV_higher": 0.06, "net_spin_moment_mu_B": 0, "new_bonds_angstrom": {"In38–O138": 2.29, "In40–O134": 2.17, "Zn59–O134": 2.01, "O105–Al153": 1.81, "O134–Al169": 2.01, "Al149–O271": 1.83, "Al170–O222": 2.2, "Al179–O271": 2.05, "Al182–O271": 1.79}, "broken_bonds_angstrom": {"In38–O132": 2.89, "In40–O105": 3.16, "Zn59–O266": 3.45, "O97–Al187": 2.56, "O134–Al179": 3.9, "O134–Al182": 3.37, "Al165–O222": 2.79}}, {"eV_higher": 0.81, "net_spin_moment_mu_B": 0, "new_bonds_angstrom": {"Ga18–O193": 2.23, "In25–O271": 2.12, "In31–O106": 2.41, "In38–O138": 2.41, "Al171–O271": 1.86, "Al179–O271": 1.84, "Al188–O229": 1.97}, "broken_bonds_angstrom": {"In25–O229": 2.97, "O82–Al171": 2.69, "O97–Al187": 2.5, "O106–Al179": 2.76, "Al165–O222": 2.68}}]}}], "to_add_to_HSE06's_formation_energies_eV": {"with O from amorphous Al₂O₃ that is in equilibrium with the element Al": 5.0}, "charges_tried_and_not_held": {"HSE06": {"+1": "the charge or a change of bonds went elsewhere in the stack"}, "r²SCAN": {"+1": "a hole lay in the stack's own filled states, wholly or in part"}}, "agreement_of_the_functionals": {"formation_energies_of_one_sign": "3 of 3"}, "run_times": ["r²SCAN relaxation in our DFT code, 13 runs (270 to 271 atoms): 64 to 643 s each on 16 vCPUs (AMD EPYC, AMD EPYC 9755, Intel Xeon, Intel Xeon 6975P-C).", "search of the defect's forms with the learned potential PET-MAD, 2 runs (271 atoms): 503 to 695 s each on 16 vCPUs (AMD EPYC).", "r²SCAN single point with a search for lower states in our DFT code (270 atoms): 129 s on 16 vCPUs (AMD EPYC).", "r²SCAN rough single points on the proposed forms in our DFT code, 8 runs (271 atoms): 128 to 270 s each on 16 vCPUs (AMD EPYC, AMD EPYC 9755, Intel Xeon, Intel Xeon 6975P-C).", "relaxations with a learned potential, and not DFT, 6 runs (271 atoms): 5 to 15 s each on one shared H100.", "r²SCAN relaxation in our DFT code, 12 runs (270 to 271 atoms): 13 to 26 s each on one H100.", "r²SCAN single point with a search for lower states in our DFT code, 3 runs (271 atoms): 13 to 15 s each on one H100.", "HSE06 relaxation in our DFT code, 2 runs (270 to 540 atoms): 25 to 32 s each on one H200.", "HSE06 single point with a search for lower states in our DFT code (270 atoms): 598 s on 32 vCPUs (AMD EPYC).", "HSE06 relaxation in our DFT code, 9 runs (271 to 541 atoms): 19 to 112 s each on one H100.", "HSE06 single point with a search for lower states in our DFT code, 4 runs (271 atoms): 37 to 95 s each on one H100.", "HISS single point with a search for lower states in our DFT code, 3 runs (271 atoms): 52 to 65 s each on one H100.", "HISS single point with a search for lower states in our DFT code (270 atoms): 909 s on 32 vCPUs (Intel Xeon).", "TASK single point with a search for lower states in our DFT code, 3 runs (271 atoms): 13 to 15 s each on one H100.", "TASK single point with a search for lower states in our DFT code (270 atoms): 136 s on 16 vCPUs (AMD EPYC)."]}